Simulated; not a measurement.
{"formula": "LaIr3", "space_group": "R-3m", "property": "relaxed structure and ground state", "method": {"name": "PBE+D3", "program": "dft", "in_general": "The crystal is relaxed with density functional theory in a plane-wave PAW code, using PBE+D3, with spin. That is PBE, a GGA functional, with the D3(BJ) correction for dispersion forces. DFT starts from a learned potential's guess (PET-MAD or PET-OMat) where that lies near the starting structure, and from the starting structure too where the guess goes far. A few collinear magnetic orders are tried wherever a moment survives, and the relaxation keeps the starting symmetry unless such an order lowers it. All this is at 0 K, for perfectly ordered crystals, without zero-point energy, spin–orbit coupling or a Hubbard U."}, "values": {"volume_Å3_per_atom": 18.28, "density_g_per_cm3": 16.25, "formation_energy_eV_per_atom": -0.487, "band_gap_eV": 0.0, "magnetic_order": "none"}, "structure": {"cell": {"a": 5.36, "c": 26.46}, "sites": [["La", "3a", 0, 0, 0], ["La", "6c", 0, 0, 0.14], ["Ir", "3b", 0, 0, 0.5], ["Ir", "6c", 0, 0, 0.3319], ["Ir", "18h", 0.1649, 0.8351, 0.4138]], "relaxed_in": "PBE+D3", "starting_structure": "a calculated one from the Materials Project", "before_relaxation": {"space_group": "R-3m", "cell": {"a": 5.393, "c": 26.583}, "sites": [["La", "3a", 0, 0, 0], ["La", "6c", 0, 0, 0.1396], ["Ir", "3b", 0, 0, 0.5], ["Ir", "6c", 0, 0, 0.3313], ["Ir", "18h", 0.1641, 0.8359, 0.4134]]}}, "notes_on_the_results": {"notes": ["Relaxed LaIr₃: space group R-3m, 12 atoms in the primitive cell, 18.28 Å³ per atom, 16.25 g/cm³", "Neighbours: La1 has 18 Ir (6 at 3.09 and 12 at 3.42 Å) and 2 La at 3.70 Å. La2 has 12 Ir (6 at 3.11, 3 at 3.17 and 3 at 3.37 Å) and 4 La (3 at 3.40 and 1 at 3.70 Å). Ir1 has 6 Ir at 2.75 Å and 6 La at 3.17 Å [icosahedron]. Ir2 has 9 Ir (3 at 2.61, 3 at 2.65 and 3 at 3.10 Å) and 3 La at 3.09 Å. Ir3 has 7 Ir at 2.61 to 2.75 Å and 5 La (2 at 3.11, 1 at 3.37 and 2 at 3.42 Å) [icosahedron].", "Formation energy: −0.487 eV per atom, from double hcp La (space group P6_3/mmc) and fcc Ir (space group Fm-3m).", "Magnetism: no moments. No lower state came from starting with parallel or opposed spins.", "Band gap (PBE+D3): none, so it is a metal. The density of states at the Fermi level, averaged over about 0.1 eV, is 0.94 per eV per atom."]}, "run_times": {"this_calculation": ["PBE+D3 single point, 18 runs (12 atoms): from 6 s (49 k-points, spin-polarised) to 23 s (196 k-points, spin-polarised, light settings) on 4 vCPUs (AMD EPYC), summing to 4.1 min.", "PBE+D3 single point, 3 runs (12 atoms, 196 k-points, spin-polarised, light settings): 16 to 17 s each on 16 vCPUs (Intel Xeon), summing to 49 s.", "PBE+D3 relaxation (12 atoms, 196 k-points, 6 steps): 17 s on 4 vCPUs (AMD EPYC).", "PBE+D3 single point with band energies (12 atoms, 242 k-points, bands at 98 k-points): 19 s on 4 vCPUs (AMD EPYC).", "s-dftd3, D3 dispersion energies at several volumes (12 atoms): 2 s on 4 vCPUs (AMD EPYC).", "Together these used 32 vCPU-minutes."]}}